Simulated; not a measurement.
{"formula": "CsKCaCl4", "space_group": "I4mm", "property": "band gap", "method": {"name": "HSE06, without phonons or spin–orbit coupling, but for the values that name the coupling", "program": "dft"}, "notes": ["Coordinates of k are in the reciprocal axes of the conventional cell."], "values": {"band_gap_eV": 6.3, "gap_type": "indirect", "valence_top_at": "zone-boundary point k = (0.5, 0.5, 0)", "conduction_bottom_at": "Γ", "least_direct_gap_eV": 6.42, "least_direct_gap_at": "Γ", "band_gap_with_spin_orbit_eV": 6.29}, "structure": {"cell": {"a": 5.294, "c": 16.515}, "sites": [["Cs", "2a", 0, 0, 0], ["K", "2a", 0, 0, 0.2826], ["Ca", "2a", 0, 0, 0.6406], ["Cl", "2a", 0, 0, 0.4753], ["Cl", "2a", 0, 0, 0.8028], ["Cl", "4b", 0, 0.5, 0.1479]], "relaxed_in": "r²SCAN+rVV10", "starting_structure": "a calculated one from the Alexandria database"}, "ground_state": {"method": "r²SCAN+rVV10", "program": "dft", "energy_above_hull_meV_per_atom": 54, "band_gap_eV": 5.57, "magnetic_order": "none"}, "notes_on_the_results": {"notes": ["The gap with spin–orbit coupling is HSE06's, less the 0.01 eV that the coupling takes from the gap in r²SCAN on this structure."], "on_the_method": {"known_error": "In our tests on 19 halides to which it gave over 6 eV, HSE06 was 2 eV narrower than the measured gap on average."}}, "run_times": {"this_property": ["HSE06 single point with band energies (7 atoms, 32 k-points, bands at 3 k-points): 11 s on 16 vCPUs (Intel Xeon).", "r²SCAN single point, 2 runs (7 atoms): 10 s (36 k-points) and 12 s (147 k-points) on 4 vCPUs (Intel Xeon).", "r²SCAN single point with band energies, 2 runs (7 atoms, 36 k-points): 6 s (bands at 14 k-points) and 9 s (bands at 50 k-points) on 4 vCPUs (Intel Xeon).", "r²SCAN+SOC single point with band energies (7 atoms, 36 k-points, with a search for the band edges over many further k-points): 39 s on 16 vCPUs (Intel Xeon).", "Together these used 16 vCPU-minutes.", "Of these, the runs added for a study of the band edges with spin–orbit coupling (methods run: r²SCAN, r²SCAN+SOC) used 13 vCPU-minutes.", "A calculation may also rest on runs that weren't added for it."]}}